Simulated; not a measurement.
{"formula": "MgRh6SiSb3", "space_group": "P-6m2", "property": "relaxed structure and formation energy", "method": {"name": "r²SCAN", "program": "dft", "known_error": "On compounds other than oxides and halides in our tests, it missed measured formation enthalpies by 0.06 eV per atom and volumes by 1.6% on average. Its competing phases and elements may have used any of our builds. Put on one zero, their energies agreed within 0.13 meV per atom in nine of ten, but about one magnetic run in fifty ended in another state."}, "notes": ["A learned potential took the relaxation's first steps, and DFT finished it. No distortion of lower symmetry was looked for, except any that an order of spins or orbitals brings, so the crystal may be unstable against one.", "The values with spin–orbit coupling rest on a further run, with no atom moved. All the others leave it out.", "The hull is built from a list of measured and predicted phases of these elements, in the same method. Most of those were relaxed by a learned potential and then loosely by DFT, which in a few left the potential's cell as it was.", "In our tests the cohesive energies of 22 transition metals missed by 0.4 eV per atom on average, and a compound carries its elements' errors in proportion.", "The states at the Fermi level are averaged over about 0.1 eV.", "A label such as Rh1 counts that element's sites, in the structure's order.", "Our list of phases has no other structure of this formula, so none was compared."], "structure": {"cell": {"a": 7.508, "c": 3.768}, "sites": [["Mg", "1a", 0, 0, 0], ["Rh", "3j", 0.5264, 0.4736, 0], ["Rh", "3k", 0.2076, 0.7924, 0.5], ["Si", "1c", "1/3", "2/3", 0], ["Sb", "3k", 0.8141, 0.1859, 0.5]], "relaxed_in": "r²SCAN", "before_relaxation": {"source": "a guess, made by putting other elements into a structure that a learned potential had relaxed, and scaling its cell", "space_group": "P-6m2", "cell": {"a": 7.434, "c": 3.92}, "sites": [["Mg", "1a", 0, 0, 0], ["Rh", "3j", 0.5247, 0.4753, 0], ["Rh", "3k", 0.2106, 0.7894, 0.5], ["Si", "1c", "1/3", "2/3", 0], ["Sb", "3k", 0.8084, 0.1916, 0.5]]}}, "values": {"formation_energy_eV_per_atom": -0.556, "energy_above_hull_meV_per_atom": 62, "cohesive_energy_eV_per_atom": 4.8, "band_gap_eV": 0.0, "states_at_fermi_level_per_eV_per_atom": 0.37, "unenhanced_sommerfeld_coefficient_mJ_per_K2_per_mol_of_atoms": 0.87, "density_g_per_cm3": 9.35, "volume_Å3_per_atom": 16.72, "magnetic_order": "none", "formation_energy_with_spin_orbit_eV_per_atom": -0.55, "band_gap_with_spin_orbit_eV": 0.0, "states_at_fermi_level_with_spin_orbit_per_eV_per_atom": 0.37, "dimensions_of_bonding": 3, "is_polar": false, "nearest_neighbours_Å": {"Rh–Si": 2.49, "Rh–Sb": 2.57, "Mg–Sb": 3.06}, "neighbours": {"Mg": "6 Sb at 3.06 Å and 6 Rh at 3.29 Å", "Rh1": "1 Si at 2.51 Å, 4 Sb at 2.66 Å and 6 Rh (4 at 2.90 and 2 at 3.16 Å)", "Rh2": "2 Si at 2.49 Å, 2 Sb at 2.57 Å, 6 Rh (2 at 2.83 and 4 at 2.90 Å) and 2 Mg at 3.29 Å", "Si": "9 Rh (6 at 2.49 and 3 at 2.51 Å) [tricapped trigonal prism]", "Sb": "6 Rh (2 at 2.57 and 4 at 2.66 Å) and 2 Mg at 3.06 Å"}, "shortest_distances_of_other_pairs_Å": {"Sb–Sb": 3.32, "Mg–Mg": 3.77, "Si–Si": 3.77}, "lowest_mixture_of_other_formulas": [{"formula": "RhSb", "space_group": "Pnma", "share_of_atoms": 0.318, "formation_energy_eV_per_atom": -0.524, "structure_is_from": "the Materials Project"}, {"formula": "MgRh4Si2", "space_group": "Pnma", "share_of_atoms": 0.318, "formation_energy_eV_per_atom": -0.825, "structure_is_by_analogy": true}, {"formula": "Rh3Sb2", "space_group": "Cmcm", "share_of_atoms": 0.227, "formation_energy_eV_per_atom": -0.449, "structure_is_from": "our own calculations"}, {"formula": "Mg2Rh3Sb", "space_group": "P-3m1", "share_of_atoms": 0.136, "formation_energy_eV_per_atom": -0.637, "structure_is_from": "OQMD"}], "energy_above_that_mixture_meV_per_atom": 62}, "notes_on_the_results": {"notes": ["The formation energy is relative to hcp Mg, fcc Rh, diamond Si and rhombohedral Sb.", "No lower state came from starting with parallel spins."]}, "run_times": {"relaxation_and_ground_state": ["The learned potential PET-MAD, first guess at the structure, which DFT may not use (11 atoms): 11 s on 4 vCPUs (AMD EPYC).", "r²SCAN single point, 5 runs (11 atoms): from 7 s (250 k-points, light settings) to 14 s (637 k-points) on 4 vCPUs (AMD EPYC), summing to 54 s.", "r²SCAN relaxation (11 atoms, 250 k-points, 5 steps): 11 s on 16 vCPUs (Intel Xeon).", "r²SCAN single point with band energies (11 atoms, 297 k-points, bands at 128 k-points): 10 s on 16 vCPUs (AMD EPYC).", "r²SCAN single point with density of states (11 atoms, 128 k-points, 1,024-point k-mesh for the density of states): 14 s on 4 vCPUs (AMD EPYC).", "r²SCAN+SOC single point with density of states (11 atoms, 128 k-points, 1,024-point k-mesh for the density of states): 34 s on 16 vCPUs (Intel Xeon).", "Together these used 20 vCPU-minutes."]}}